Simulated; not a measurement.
{"step": "MoO2Br2* → MoOBr2* + O*", "covered_by": "Si*, 12 in the cell, or 8.9 a nm²", "face": "Mo₃Si(110)", "about": "Part of a network of reactions for the thermal atomic layer deposition of Mo3Si on itself. The slab was cut from the crystal at rev-vdW-DF2's lattice (a = 4.891 Å), and is 6.7 Å thick, with its lowest 44% of atoms held and Si outermost. In rev-vdW-DF2 it had the lowest surface energy of 15 endings of 5 low-index faces that aren't polar, each in its smallest cell, at chemical potentials midway between those of the film's equilibria with its two neighbouring solids. In rev-vdW-DF2's tests of this slab with Cl, CO and an adatom, a finer k-mesh than the energies' moved an energy of adsorption by up to 0.008 eV (0.5%), a wider cell (where the site was the same) by 0.005 eV (0.3%), and more held layers by 0.05 eV (3.1%), where the percentages are of those energies' mean size.", "method": "Plane-wave PAW DFT in our DFT code. rev-vdW-DF2 made the structures and vibrations, from starts that learned potentials proposed, and r²SCAN+rVV10, optB88-vdW and RPBE are single points on those structures. optB88-vdW is close kin to rev-vdW-DF2, so their agreement shows little. RPBE has no dispersion, so it binds large fragments too weakly, to the slab and to each other. A star marks what is adsorbed. Energies are electronic, with no zero-point energy unless they say so. PET-MAD ran with D3 dispersion. The slab is Mo48Si24, with its lowest 32 atoms held, in a cell of 1.35 nm² by 25 Å, with a dipole correction. Its k-mesh is 2×2 shifted for structures and 3×3 shifted for energies, which are extrapolated from a Gaussian smearing of 0.2 eV. Each energy had a search for lower electronic states. rev-vdW-DF2's also tested for a magnet, and the other methods have spin only where it found one. In a bond or a structure the slab's atoms are marked (s) and the layer's (l), and z is from the slab's highest atom under the layer alone. Atoms count as bonded within 1.22 times the sum of their covalent radii plus 0.1 Å, and hollows of different stacking aren't told apart. Wavenumbers are with the slab held still, so by the reduced mass the stretch of a bond to one of its atoms is too low, by up to about half where that atom is much the lighter. The layer is held still too, so the stretch of a heavy atom's bond to one of its light atoms can be several times too low. The layer serves as the surface. Its atoms stay near their places in the lowest arrangement found in which all touch the slab, and none of the slab's moves by over about 1.8 Å. Each energy is taken against that layer alone. Whatever the equation names is added to the whole layer. Whether such a layer would form, or last at a process's temperature, isn't tested here. Each reactant and product is at its lowest found, in a cell of its own with the whole layer.", "the_layer_alone_in_rev-vdW-DF2": {"copies_by_their_bonds": {"Si to 3 Mo and 2 Si": 6, "Si to 2 Mo and 2 Si": 4, "Si to 3 Mo and 1 Si": 2}, "contacts_of_bonding_length_between_copies": {"Si–Si": 9}}, "search": "The learned potential PET-MAD began 18 scans and 40 guesses with the bonds half made, and refined the lowest. DFT tried 3 of its lowest paths, and a lower one may exist. Moves between sites are taken to be faster than the step.", "known_errors": ["Against 15 barriers of small molecules on Ru, Rh, Ir and NiAl, derived from measurements (three are those of functionals that match molecular beams, one of them RPBE), the mean absolute error was 0.41 eV (46% of the mean size) in rev-vdW-DF2, 0.50 (55%) in r²SCAN+rVV10, 0.35 (39%) in optB88-vdW and 0.16 (18%) in RPBE. On average rev-vdW-DF2 put the 7 from the gas 0.56 eV (77%) too low, the 5 splittings on the surface 0.29 eV (31%) too low and the 3 recombinations 0.28 eV (22%) too high. In rev-vdW-DF2, 29 differences between them of over 0.2 eV (0.87 on average) were 58% off, and 86% had the right sign. So rev-vdW-DF2 missed our pass mark (0.2 eV and 25%, with differences under 50% off and 85% right in sign). RPBE met it. Trends between faces are barely tested. No measured case had a halogen, a precursor or a large ligand, or was on Mo or a silicide.", "In all 26 whole reactions that were checked against tabulated enthalpies (of metal halides, carbonyls and RuO₄), all four methods put the way from the gaseous precursor to the film too far uphill, by a mean 1.6 to 1.9 eV a molecule (47% to 57% of the mean size). Their spread doesn't show this error, and how it's shared among the steps is unknown.", "That check is of clean faces. Among spectators only two values were checked, water's binding among O on Ru and CO's barrier to burning among O on Rh (with 0.44 of a layer, against the measured 0.5), and the mean absolute error was 0.18 eV (20% of the mean size) in rev-vdW-DF2, 0.33 (37%) in r²SCAN+rVV10, 0.18 (21%) in optB88-vdW and 0.27 (30%) in RPBE. These are too few for a pass.", "A lower arrangement may exist. A fragment that is no step's reactant has seldom had such a start.", "Of 161 random states and tops on covered faces, a search twice as long from another seed found one lower by over 0.1 eV for 29 (18%), by 1.12 eV at most, and only a higher one for 25. It found one for 1 of the 2 that had none.", "In 14 random cases with no spin in the narrower cells, VASP's r²SCAN+rVV10 gave the saddles' heights over their two ends within 0.008 eV of this program's on average (1.0% of their mean size), and 0.04 eV at worst."], "outcome": "The top is a saddle that was converged on DFT's forces, with a negative curvature along its mode. DFT relaxations from its two sides gave the structures before and after it. Those could stop at 0.05 eV/Å, so either may be a shelf and no true minimum.", "top_above_the_reactants_eV": {"covered": {"rev-vdW-DF2": 0.35, "r²SCAN+rVV10": 0.39, "optB88-vdW": 0.28}, "clean": {"rev-vdW-DF2": 0.77, "r²SCAN+rVV10": 0.82, "optB88-vdW": 0.76, "RPBE": 0.71}}, "top_above_the_free_molecule_eV": {"covered": {"rev-vdW-DF2": -2.33, "r²SCAN+rVV10": -2.71, "optB88-vdW": -2.45, "RPBE": -0.71, "range": "2.00 eV, 98% of their mean size (0.38 eV without RPBE)", "signs": "agree"}, "clean": {"rev-vdW-DF2": -2.61, "r²SCAN+rVV10": -2.8, "optB88-vdW": -2.59, "RPBE": -0.62}}, "rise_of_the_top_from_the_clean_face_eV": {"rev-vdW-DF2": 0.28, "r²SCAN+rVV10": 0.09, "optB88-vdW": 0.14, "RPBE": -0.09, "range": "0.37 eV, 247% of their mean size (0.19 eV without RPBE)", "signs": "differ, but only by RPBE's"}, "rates": {"about": "By transition-state theory, at kT/h over the highest in free energy of the top and the two sides, with no tunnelling, diffusion or count of equivalent paths. Where two fragments meet, a constant is per site, and is to be multiplied by both coverages. The adsorbate's atoms vibrate harmonically on a rigid slab, with imaginary modes and those under 50 cm⁻¹ raised to that, which understates the entropy of what is loosely bound. They leave out the layer's own vibrations and the entropy of its arrangements. The products apart have no energy here, so no rise to them is counted.", "°C": [200, 300, 400], "forward": {"rev-vdW-DF2_zero_point_change_to_the_top_eV": -0.01, "rev-vdW-DF2_prefactor_over_the_top_at_300_°C_per_s": "8.1e+12", "log10_rate_constant_per_s": {"rev-vdW-DF2": [9.3, 10.0, 10.4], "r²SCAN+rVV10": [8.9, 9.6, 10.1], "optB88-vdW": [10.0, 10.5, 10.9], "RPBE": [10.9, 11.2, 11.5], "range": [2.0, 1.6, 1.4], "range_without_RPBE": [1.1, 0.9, 0.8]}}, "from_the_gas": {"about": "Of an ideal gas that is trapped at every collision, and then either leaves or takes this step, on 15 sites a nm².", "collisions_per_site_and_s_at_10_Pa": [4800.0, 4300.0, 4000.0], "log10_chance_per_collision": {"rev-vdW-DF2": [0.0, 0.0, 0.0], "r²SCAN+rVV10": [0.0, 0.0, 0.0], "optB88-vdW": [0.0, 0.0, 0.0], "RPBE": [0.0, -0.2, -0.6], "range": [0.0, 0.2, 0.6], "range_without_RPBE": [0.0, 0.0, 0.0]}}}, "in_rev-vdW-DF2": {"apart": {"MoO2Br2*": "Mo to 1 Mo and 4 Si; Br to 1 Mo; O to 2 Si; O to 1 Si"}, "along_the_path": {"before": {"eV_against_the_top_on_the_structures_mesh": -0.38, "parting_Mo1–O4_Å": 2.34, "bonded": "Mo to 4 Si; O to 2 Si; O to 1 Si"}, "top": {"eV_against_the_top_on_the_structures_mesh": 0.0, "parting_Mo1–O4_Å": 3.33, "bonded": "Mo to 1 Mo and 4 Si; Br to 1 Si; O to 2 Si; O to 1 Si"}, "after": {"eV_against_the_top_on_the_structures_mesh": -0.11, "parting_Mo1–O4_Å": 3.56, "bonded": "Mo to 1 Mo and 4 Si; Br to 1 Si; O to 2 Si; O to 1 Si"}}, "at_the_top": {"bonds_to_the_slab_Å": {"Mo1–Si(s)": [2.5], "Mo1–Si(l)": [2.54, 2.65, 3.02], "Mo1–Mo(s)": [3.23], "Br3–Si(l)": [2.69], "O4–Si(l)": [1.67, 1.72], "O5–Si(l)": [1.67]}, "own_bonds_Å": {"Mo1–Br2": 2.48, "Mo1–Br3": 2.57, "Mo1–O5": 1.94}, "bader_charge_e": -2.65, "bader_charges_e": {"Mo1": 1.1, "Br2": -0.44, "Br3": -0.41, "O4": -1.61, "O5": -1.3}, "work_function_eV": {"the_layer_alone": 4.97, "with_it": 5.27}, "wavenumbers_cm-1": "35i 38 48 58 71 103 152 176 204 227 252 481 493 607 637", "structure_Å": "Mo1 0.00 0.00 2.15; Br2 -1.18 1.91 3.20; Br3 -1.10 -1.73 3.70; O4 1.17 -3.11 1.96; O5 1.86 -0.20 2.66; Mo(s) -0.70 1.35 -0.70; Si(s) 0.85 -0.63 -0.12; Si(l) -2.14 -0.14 0.78; Si(l) -0.27 -2.48 1.25; Si(l) 2.93 -0.02 1.39; Si(l) 2.46 -3.22 0.91"}}, "doubts": ["Some of these results are doubtful; see the notes after them."], "notes_on_the_results": {"doubts": ["On PET-MAD 17 of 112 starts of MoO2Br2* on the clean face broke up, so it may split as it lands. Its state is only the lowest that stayed whole."]}, "run_times": ["a search for a fragment's layers with the learned potential PET-MAD (104 atoms): 2,033 s on 16 vCPUs (AMD EPYC).", "anneals by molecular dynamics, and relaxations with a learned potential, and not DFT (84 atoms): 94 s on one shared H100.", "relaxations with a learned potential, and not DFT (84 atoms): 1 s on one shared H100.", "rev-vdW-DF2 relaxation of a slab in our DFT code, 5 runs (84 atoms): 54 to 101 s each on 16 vCPUs (AMD EPYC, Intel Xeon).", "rev-vdW-DF2 single point on a slab in our DFT code, with a search for lower electronic states, 4 runs (84 to 89 atoms): 22 to 727 s each on 16 vCPUs (AMD EPYC, Intel Xeon).", "a search for a fragment's poses with the learned potential PET-MAD (89 atoms): 867 s on 16 vCPUs (AMD EPYC).", "a search for a step's saddles with the learned potential PET-MAD (89 atoms): 1,102 s on 16 vCPUs (Intel Xeon).", "rev-vdW-DF2 search for a saddle and its ends in our DFT code, with the learned potential PET-MAD choosing the steps (89 atoms): 960 s on 16 vCPUs (AMD EPYC).", "r²SCAN+rVV10 single point on a slab in our DFT code, with a search for lower electronic states, 2 runs (84 to 89 atoms): 146 to 233 s each on 16 vCPUs (AMD EPYC, Intel Xeon).", "optB88-vdW single point on a slab in our DFT code, with a search for lower electronic states, 2 runs (84 to 89 atoms): 63 to 70 s each on 16 vCPUs (AMD EPYC, Intel Xeon).", "RPBE single point on a slab in our DFT code, with a search for lower electronic states, 2 runs (84 to 89 atoms): 56 to 61 s each on 16 vCPUs (AMD EPYC, Intel Xeon).", "rev-vdW-DF2 force constants of an adsorbate by finite differences in our DFT code (89 atoms): 921 s on 16 vCPUs (Intel Xeon)."]}